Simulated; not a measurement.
{"formula": "Cs3TlV2O8", "space_group": "P-3m1", "property": "orbital make-up of the electronic states", "method": {"name": "r²SCAN, with Löwdin's projections of the states", "program": "our DFT code", "known_error": "In our tests on 61 crystals, our DFT code and VASP agreed within 0.05 eV on a centre and 1 point on a share nine times in ten, but another choice of orbitals often changes a share by 10 to 60% of itself, and typically moves a centre by 0.1 eV, or by 0.3 for an early metal's d and 0.7 for a metal's p."}, "notes": ["Our DFT code projects the states on free atoms' orbitals, made orthogonal by Löwdin's method, and our own script averages over energy, so counts and shares are approximate.", "A shell's centre is the mean energy of the middle 80% of its filled states, over all its element's atoms, and its marks are the means around their 10% and 90% points. Its count includes its share of the bonds, so a formally empty shell has one too.", "What a shell has below the lowest energy that is counted, as in the 2s bands of N, O and F, is left out, so its count can be short.", "Energies are from the valence-band top, and states are counted down to −12 eV, or −17 for Cs 5p and Tl 6s. A shell may have gaps between its marks, so its centre is a mean and needn't be a level. Weight in a distant band can pull a mark far out, and the centre too.", "The shares of the highest filled and the lowest empty state are means over any states that are degenerate with them. Those within 0.3 eV can differ, since a flatter band nearby can outweigh that state.", "The rest of the states lies in shells that aren't named, such as most elements' outer s, or in no orbital, as between the atoms. Most metals' empty p shells aren't projected on, so their neighbours' counts and shares take in part of that weight.", "The empty d shell of Cs isn't projected on, so the other atoms' shares take in part of that weight.", "These states are calculated without spin–orbit coupling, which would split Cs 5p and Tl 6p.", "The remaining notes are on the crystal's structure and ground state.", "In a chromate or an alkali metal's vanadate, the gap in r²SCAN can be too wide, as four were by 15 to 23% in our tests."], "values": {"filled_shells": {"Cs 5p": {"electrons_per_atom": 5.9, "centre_eV": -6.26, "lower_mark_eV": -6.7, "upper_mark_eV": -5.2}, "Tl 6s": {"electrons_per_atom": 0.7, "centre_eV": -5.47, "lower_mark_eV": -5.8, "upper_mark_eV": -4.9}, "Tl 6p": {"electrons_per_atom": 0.7, "centre_eV": -3.39, "lower_mark_eV": -5.6, "upper_mark_eV": -1.6}, "V 3d": {"electrons_per_atom": 3.0, "centre_eV": -2.61, "lower_mark_eV": -4.0, "upper_mark_eV": -1.9}, "O 2p": {"electrons_per_atom": 4.9, "centre_eV": -1.58, "lower_mark_eV": -3.8, "upper_mark_eV": -0.3}}, "shares_within_0.3_eV_of_the_valence_band_top_percent": {"O 2p": 98, "the rest": 2}, "shares_within_0.3_eV_of_the_conduction_band_bottom_percent": {"Tl 6s": 35, "V 3d": 31, "O 2p": 19, "the rest": 15}, "shares_of_the_highest_filled_state_percent": {"O 2p": 98, "the rest": 2}, "shares_of_the_lowest_empty_state_percent": {"V 3d": 36, "Tl 6s": 34, "O 2p": 19, "the rest": 11}}, "structure": {"cell": {"a": 6.071, "c": 8.265}, "sites": [["Cs", "1a", 0, 0, 0], ["Cs", "2d", "1/3", "2/3", 0.2746], ["Tl", "1b", 0, 0, 0.5], ["V", "2d", "1/3", "2/3", 0.7199], ["O", "2d", "1/3", "2/3", 0.9202], ["O", "6i", 0.1763, 0.8237, 0.6555]], "relaxed_in": "r²SCAN", "starting_structure": "a calculated one from the Alexandria database"}, "ground_state": {"method": "r²SCAN", "program": "our DFT code", "energy_above_hull_meV_per_atom": 22, "magnetic_order": "none"}, "notes_on_the_results": {"notes": ["The highest energy at which Cs 5p holds most of the states is −5.81 eV, and the next band begins 0.30 eV above that."]}, "run_times": {"this_property": ["Our DFT code, r²SCAN single point with density of states (14 atoms, 75 k-points, 847-point k-mesh for the density of states): 23 s on 16 vCPUs (Intel Xeon)."]}}